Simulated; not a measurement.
{"formula": "RbOsHBr6", "space_group": "P1", "property": "orbital make-up of the electronic states", "method": {"name": "r²SCAN+rVV10, with Löwdin's projections of the states", "program": "our DFT code", "known_error": "In our tests on 61 crystals, our DFT code and VASP agreed within 0.05 eV on a centre and 1 point on a share nine times in ten, but another choice of orbitals often changes a share by 10 to 60% of itself, and typically moves a centre by 0.1 eV, or by 0.3 for an early metal's d and 0.7 for a metal's p."}, "notes": ["Our DFT code projects the states on free atoms' orbitals, made orthogonal by Löwdin's method, and our own script averages over energy, so counts and shares are approximate.", "A shell's centre is the mean energy of the middle 80% of its filled states, over all its element's atoms, and its marks are the means around their 10% and 90% points. Its count includes its share of the bonds, so a formally empty shell has one too.", "Energies are from the valence-band top, and states are counted down to −12 eV, or −17 for Rb 4p and Br 4p. A shell may have gaps between its marks, so its centre is a mean and needn't be a level. Weight in a distant band can pull a mark far out, and the centre too.", "The shares of the highest filled and the lowest empty state are means over any states that are degenerate with them. Those within 0.3 eV can differ, since a flatter band nearby can outweigh that state.", "The rest of the states lies in shells that aren't named, such as most elements' outer s, or in no orbital, as between the atoms. Most metals' empty p shells aren't projected on, so their neighbours' counts and shares take in part of that weight.", "These states are calculated without spin–orbit coupling, which would split Br 4p, Os 5d and Rb 4p.", "The remaining notes are on the crystal's structure and ground state.", "Without a U, the gap in r²SCAN+rVV10 of a compound with moments on an open d shell can be several times too narrow.", "The magnetic orders were compared without spin–orbit coupling, which is strong on Os, and can change which is lowest.", "r²SCAN+rVV10 can choose the wrong magnetic order, or give one to a crystal that really has none."], "caution": "The crystal's structure or ground state is in some doubt; see the notes after the results.", "values": {"filled_shells": {"Rb 4p": {"electrons_per_atom": 6.0, "centre_eV": -10.43, "lower_mark_eV": -10.5, "upper_mark_eV": -10.4}, "Os 5d": {"electrons_per_atom": 6.3, "centre_eV": -3.13, "lower_mark_eV": -4.9, "upper_mark_eV": -0.4}, "H 1s": {"electrons_per_atom": 0.6, "centre_eV": -6.74, "lower_mark_eV": -7.0, "upper_mark_eV": -4.3}, "Br 4p": {"electrons_per_atom": 5.3, "centre_eV": -2.75, "lower_mark_eV": -5.2, "upper_mark_eV": -1.1}}, "shares_within_0.3_eV_of_the_valence_band_top_percent": {"Os 5d": 59, "Br 4p": 39, "the rest": 2}, "shares_within_0.3_eV_of_the_conduction_band_bottom_percent": {"Os 5d": 67, "Br 4p": 30, "the rest": 2}, "shares_of_the_highest_filled_state_percent": {"Os 5d": 59, "Br 4p": 39, "the rest": 1}, "shares_of_the_lowest_empty_state_percent": {"Os 5d": 69, "Br 4p": 28, "H 1s": 1, "the rest": 3}}, "structure": {"cell": {"a": 6.893, "b": 6.356, "c": 7.263, "alpha": 91.02, "beta": 105.78, "gamma": 115.79}, "sites": [["Rb", "1a", 0, 0, 0], ["Os", "1a", 0.7834, 0.2413, 0.4527], ["H", "1a", 0.7716, 0.7298, 0.4471], ["Br", "1a", 0.013, 0.4936, 0.2615], ["Br", "1a", 0.0099, 0.0152, 0.4997], ["Br", "1a", 0.0587, 0.5152, 0.7585], ["Br", "1a", 0.5156, -0.0367, 0.1452], ["Br", "1a", 0.5567, 0.4662, 0.4071], ["Br", "1a", 0.5487, -0.012, 0.6368]], "relaxed_in": "r²SCAN+rVV10", "starting_structure": "a calculated one from the Alexandria database"}, "ground_state": {"method": "r²SCAN+rVV10", "program": "our DFT code", "energy_above_hull_meV_per_atom": 55, "magnetic_order": "antiferromagnetic"}, "notes_on_the_results": {"notes": ["The highest energy at which Rb 4p holds most of the states is −10.32 eV, and the next band begins 3.15 eV above that.", "The remaining notes are on the crystal's structure and ground state.", "The crystal's relaxation moved far from the starting structure.", "By the formula's charges, its Os has four 5d electrons, and in an octahedron spin–orbit coupling usually leaves such an ion with no moment (J = 0). So the real crystal may well have no moments on Os, and no order of them. In our tests K₂OsBr₆ and Ba₂YIrO₆ kept their moments even with the coupling, though both are really non-magnetic (Warzanowski et al., doi:10.1103/PhysRevB.108.125120, 2023; and Hammerath et al., arXiv:1707.06027, 2017)."]}, "run_times": {"this_property": ["Our DFT code, r²SCAN+rVV10 single point with density of states (18 atoms, 60 k-points, 378-point k-mesh for the density of states, spin-polarised): 5.2 min on 16 vCPUs (Intel Xeon)."]}}